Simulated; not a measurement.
{"formula": "Ba2PuO6(O2)", "space_group": "C2/m", "property": "a calculation that gave no result", "of": {"calculation": "relaxation and ground state"}, "method": {"name": "r²SCAN", "program": "dft"}, "structure": {"left_out_as_possibly_compressed": true, "relaxed_in": null, "starting_structure": "a calculated one from the Alexandria database"}, "notes_on_the_results": {"notes": ["The electrons settled in another state when the bands were calculated."]}, "run_times": {"relaxation_and_ground_state": ["The learned potential PET-OMat, first guess at the structure, which DFT may not use (11 atoms): 10 s on 4 vCPUs (AMD EPYC).", "r²SCAN single point, 6 runs (11 atoms): from 33 s (100 k-points, light settings) to 91 s (128 k-points, spin-polarised, light settings) on 4 vCPUs (Intel Xeon), summing to 6.5 min.", "r²SCAN single point, 34 runs (spin-polarised): from 11 s (11 atoms, 135 k-points, light settings) to 9.1 min (22 atoms, 120 k-points) on 16 vCPUs, summing to 55 min.", "r²SCAN relaxation, 10 runs (spin-polarised): from 45 s (22 atoms, 60 k-points, 2 steps) to 5.8 min (22 atoms, 60 k-points, 11 steps) on 16 vCPUs, summing to 24 min.", "r²SCAN relaxation, 5 runs (22 atoms, spin-polarised): from 7.0 min (120 k-points, 2 steps) to 22 min (60 k-points, 11 steps) on 32 vCPUs (Intel Xeon), summing to 68 min.", "r²SCAN single point with band energies, 4 runs (22 atoms, 120 k-points, bands at 166 k-points, spin-polarised): 72 s to 2.2 min each on 16 vCPUs, summing to 7.7 min.", "r²SCAN single point with band energies (22 atoms, 120 k-points, bands at 166 k-points, spin-polarised): 4.0 min on 32 vCPUs (Intel Xeon).", "Together these used 62 vCPU-hours."]}}